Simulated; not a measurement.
{"formula": "RuS2", "space_group": "Pa-3", "property": "relaxed structure and ground state", "method": {"name": "PBE", "program": "VASP 6.6.1", "in_general": "The crystal is relaxed with density functional theory in VASP, a plane-wave PAW code, using PBE, a GGA functional, with spin. DFT starts from a learned potential's guess (PET-MAD or PET-OMat) where that lies near the starting structure, and from the starting structure too where the guess goes far. A few collinear magnetic orders are tried wherever a moment survives, and the relaxation keeps the starting symmetry unless such an order lowers it. All this is at 0 K, for perfectly ordered crystals, without zero-point energy, spin–orbit coupling, a Hubbard U or long-range dispersion forces. VASP gives the energies, forces and stresses, and our own optimiser moves the atoms and the cell, with the stress corrected for the finite cutoff."}, "values": {"volume_Å3_per_atom": 15.03, "density_g_per_cm3": 6.08, "formation_energy_eV_per_atom": -0.557, "band_gap_eV": 0.57, "least_direct_gap_eV": 0.82, "magnetic_order": "none"}, "structure": {"cell": {"a": 5.65}, "sites": [["Ru", "4a", 0, 0, 0], ["S", "8c", 0.3868, 0.3868, 0.3868]], "relaxed_in": "PBE", "starting_structure": "a measured one from the Crystallography Open Database", "before_relaxation": {"space_group": "Pa-3", "cell": {"a": 5.611}, "sites": [["Ru", "4a", 0, 0, 0], ["S", "8c", 0.3883, 0.3883, 0.3883]]}}, "measured": ["Measured at an unlisted temperature: a = 5.611 Å (Lutz et al., Acta Crystallographica C, 1990; COD 9016356). The relaxed volume is 2.1% larger. In the measured cell, the relaxed fractional coordinates put every atom within 0.02 Å of its measured place."], "notes_on_the_results": {"notes": ["Relaxed RuS₂: space group Pa-3, 12 atoms in the primitive cell, 15.03 Å³ per atom, 6.08 g/cm³", "Neighbours: Ru has 6 S at 2.36 Å [RuS₆ octahedron, angles 86 to 94°]. S has 1 S at 2.22 Å and 3 Ru at 2.36 Å. The shortest Ru–Ru distance is 3.99 Å.", "Formation energy: −0.557 eV per atom, from hcp Ru (space group P6_3/mmc) and orthorhombic S₈ (space group Fddd).", "Magnetism: no moments survive from a start with parallel spins.", "Band gap (PBE): 0.57 eV, indirect, from a point near k = (0.45, 0, 0) to Γ. The least direct gap is 0.82 eV, at Γ. Here k is in the reciprocal axes of the conventional cell."]}, "run_times": {"this_calculation": ["VASP, PBE single point, 3 runs (12 atoms): from 20 s (108 k-points) to 38 s (128 k-points) on 16 vCPUs (AMD EPYC), summing to 90 s.", "The learned potential PET-OMat, finite-difference Hessian to precondition DFT's relaxation (12 atoms): 9 s on 4 vCPUs (AMD EPYC).", "VASP, PBE relaxation (12 atoms, 54 k-points, 3 steps): 72 s on 16 vCPUs (AMD EPYC).", "VASP, PBE single point with band energies (12 atoms, 108 k-points, bands at 79 k-points): 78 s on 16 vCPUs (AMD EPYC).", "Together these used 65 vCPU-minutes."]}}